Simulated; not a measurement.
{"formula": "CoRuAs4", "space_group": "P2/m", "property": "orbital make-up of the electronic states", "method": {"name": "r²SCAN, with Löwdin's projections of the states", "program": "our DFT code", "known_error": "In our tests on 61 crystals, our DFT code and VASP agreed within 0.05 eV on a centre and 1 point on a share nine times in ten, but another choice of orbitals often changes a share by 10 to 60% of itself, and typically moves a centre by 0.1 eV, or by 0.3 for an early metal's d and 0.7 for a metal's p."}, "notes": ["Our DFT code projects the states on free atoms' orbitals, made orthogonal by Löwdin's method, and our own script averages over energy, so counts and shares are approximate.", "A shell's centre is the mean energy of the middle 80% of its filled states, over all its element's atoms, and its marks are the means around their 10% and 90% points. Its count includes its share of the bonds, so a formally empty shell has one too.", "Energies are from the valence-band top, and states are counted down to −12 eV, or −17 for As 4s and As 4p. A shell may have gaps between its marks, so its centre is a mean and needn't be a level. Weight in a distant band can pull a mark far out, and the centre too.", "The shares of the highest filled and the lowest empty state are means over any states that are degenerate with them. Those within 0.3 eV can differ, since a flatter band nearby can outweigh that state.", "The rest of the states lies in shells that aren't named, such as most elements' outer s, or in no orbital, as between the atoms. Most metals' empty p shells aren't projected on, so their neighbours' counts and shares take in part of that weight.", "The remaining notes are on the crystal's structure and ground state.", "r²SCAN puts the magnetic metals Cr, Fe and Co too low in energy beside many of their compounds, so one that has been made can seem unstable, most of all where that element is among its competing phases.", "r²SCAN can choose the wrong magnetic order, or give one to a crystal that really has none."], "caution": "The crystal's structure or ground state is in some doubt; see the notes after the results.", "values": {"filled_shells": {"Co 3d": {"electrons_per_atom": 7.9, "centre_eV": -2.02, "lower_mark_eV": -4.0, "upper_mark_eV": -0.7}, "Ru 4d": {"electrons_per_atom": 7.3, "centre_eV": -2.82, "lower_mark_eV": -5.6, "upper_mark_eV": -1.1}, "As 4s": {"electrons_per_atom": 1.7, "centre_eV": -11.31, "lower_mark_eV": -13.6, "upper_mark_eV": -6.4}, "As 4p": {"electrons_per_atom": 3.3, "centre_eV": -3.85, "lower_mark_eV": -7.9, "upper_mark_eV": -1.3}}, "shares_within_0.3_eV_of_the_valence_band_top_percent": {"Co 3d": 59, "As 4p": 26, "Ru 4d": 10, "As 4s": 2, "the rest": 2}, "shares_within_0.3_eV_of_the_conduction_band_bottom_percent": {"As 4p": 40, "Co 3d": 37, "Ru 4d": 17, "As 4s": 5, "the rest": 2}, "shares_of_the_highest_filled_state_percent": {"As 4p": 43, "Co 3d": 42, "Ru 4d": 8, "As 4s": 5, "the rest": 2}, "shares_of_the_lowest_empty_state_percent": {"Co 3d": 46, "As 4p": 32, "Ru 4d": 16, "As 4s": 4, "the rest": 2}}, "structure": {"cell": {"a": 5.271, "b": 3.033, "c": 6.041, "beta": 90.08}, "sites": [["Co", "1a", 0, 0, 0], ["Ru", "1h", 0.5, 0.5, 0.5], ["As", "2m", 0.1692, 0, 0.641], ["As", "2n", 0.3132, 0.5, 0.1271]], "relaxed_in": "r²SCAN", "starting_structure": "a calculated one, made by putting other elements into a structure from the Materials Project or the Crystallography Open Database and relaxing it with the learned potential PET-OMat"}, "ground_state": {"method": "r²SCAN", "program": "our DFT code", "energy_above_hull_meV_per_atom": 21, "magnetic_order": "antiferromagnetic"}, "notes_on_the_results": {"notes": ["The remaining notes are on the crystal's structure and ground state.", "In r²SCAN, a gap as narrow as this crystal's is often half the real one, or less."]}, "run_times": {"this_property": ["Our DFT code, r²SCAN single point with density of states (12 atoms, 180 k-points, 1,089-point k-mesh for the density of states, spin-polarised): 99 s on 16 vCPUs (AMD EPYC)."]}}